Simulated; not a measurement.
{"formula": "RbNaAgH3", "space_group": "P2_1/m", "property": "refractive index and optical absorption", "method": {"name": "r²SCAN by independent particles, moved to HSE06's gap, without excitons, local fields, phonons or spin–orbit coupling", "program": "dft", "known_error": "In our tests on 54 crystals with direct gaps over 1.2 eV, it missed the refractive index measured below the gap by 3% on average, while Abbe numbers were about a quarter too high, and absorption near the edge was often only half the measured."}, "notes": ["The onsets share the error of HSE06's gap. In our tests on 80 compounds of Cu or Ag, HSE06 missed the measured gap by 0.35 eV on average, and was usually too narrow.", "Coordinates of k are in the reciprocal axes of the conventional cell.", "The remaining notes are on the crystal's structure and ground state.", "The gap in r²SCAN is typically 20 to 30% too narrow, by our tests."], "caution": "The crystal's structure or ground state is in some doubt; see the notes after the results.", "structure": {"cell": {"a": 8.215, "b": 3.645, "c": 8.093, "beta": 106.89}, "sites": [["Rb", "2e", 0.22, 0.25, 0.2286], ["Na", "2e", 0.6405, 0.25, 0.1461], ["Ag", "2e", 0.0724, 0.25, 0.6302], ["H", "2e", 0.1316, 0.25, 0.8556], ["H", "2e", 0.5434, 0.25, 0.8445], ["H", "2e", 0.8539, 0.25, 0.4592]], "relaxed_in": "r²SCAN", "starting_structure": "a calculated one from the Alexandria database"}, "values": {"refractive_index_at_long_wavelengths": 1.83, "electronic_permittivity": 3.35, "refractive_index_at_589_nm": 1.92, "refractive_index_at_589_nm_by_polarisation": {"at 24° from a": 1.82, "at 41° from c": 1.9, "along b": 2.04}, "birefringence_at_long_wavelengths": 0.161, "birefringence_at_589_nm": 0.226, "abbe_number": 12, "onset_of_direct_absorption_at_1_per_μm_eV": 3.73, "onset_above_band_gap_eV": 0.31, "onset_of_direct_absorption_at_10_per_μm_eV": 3.77, "direct_absorption_at_589_nm_per_μm": 0, "efficiency_of_an_ideal_solar_cell_0.5_μm_thick_by_direct_absorption_percent": 0.4}, "ground_state": {"method": "r²SCAN", "program": "dft", "energy_above_hull_meV_per_atom": 63, "magnetic_order": "none"}, "notes_on_the_results": {"notes": ["Every transition is moved up by 0.65 eV, which makes the least direct gap 3.73 eV, as in HSE06. The band gap in HSE06 is 3.42 eV, and without phonons nothing is absorbed between the two.", "The transition across r²SCAN's least direct gap, at a point near k = (0.02, 0.34, −0.49), is allowed: its Kane energy 2|p|²/m is 3.61 eV, as a mean over polarisations.", "Some polarisation reaches 1 per μm at 3.73 eV, and at 4.03 eV all of them do, a spread of 0.30 eV. The first polarisation lies along b and the last at 6° from c, 90° apart.", "Up to 11 eV, the mean ε₂, smoothed by 0.1 eV, has peaks of 4.1 at 4.0 eV and 4.2 at 5.5 eV.", "The remaining notes are on the crystal's structure and ground state.", "Started from a learned potential's guess instead, DFT relaxes the crystal into another form, with space group P2_1/m and 19.04 Å³ per atom, which is 8 meV per atom lower, and which the energy above the hull doesn't count."]}, "run_times": {"this_property": ["HSE06 single point with band energies (12 atoms, 48 k-points, bands at 6 k-points): 27 s on 16 vCPUs (Intel Xeon).", "r²SCAN single point with independent-particle optics (12 atoms, 72 k-points, 36-point k-mesh for the optics, 86 bands, k·p interpolation between the k-points): 72 s on 4 vCPUs (Intel Xeon).", "r²SCAN single point with independent-particle optics (12 atoms, 72 k-points, 1 k-point for the optics, 22 empty bands): 22 s on 4 vCPUs (Intel Xeon).", "Together these used 13 vCPU-minutes."]}}